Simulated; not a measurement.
{"formula": "Cs2Ag2TiS4", "space_group": "P4_2/mcm", "property": "the gap and the moments in HISS, a hybrid with two range separations", "method": {"name": "a middle-range hybrid, starting from the crystal as relaxed in r²SCAN+rVV10", "program": "dft", "run_in": "HISS", "in_general": "HISS has exact exchange only at middle range (Lucero et al., 2012). Spin–orbit coupling and zero-point motion are left out. Allowing for those, in our tests it usually beat HSE06 in main-group semiconductors above 1.5 eV (tetrahedral ones mostly within 0.3), copper and silver halides, and wide-gap ionic crystals, though there it stays too narrow. Narrower gaps were too wide, and transition-metal oxides' by up to 3 eV. The DFT code gives the levels and the moments, and our own scripts find the band edges among them.", "caveats": ["The authors of HISS fitted its three parameters partly to the band gaps of a small set of solids, and this crystal may have been among them."]}, "notes": ["The DFT code calculated the crystal as relaxed in r²SCAN+rVV10, with no atom moved, in HISS, which has exact exchange only at middle range, on PBE: at most 36%, where two electrons are 0.8 Å apart, and none where they meet or are far apart."], "structure": {"cell": {"a": 6.005, "c": 13.597}, "sites": [["Cs", "4i", 0.2714, 0.2714, 0], ["Ag", "4e", 0, 0.5, 0.25], ["Ti", "2b", 0, 0, 0.25], ["S", "8o", 0.2158, 0.2158, 0.3513]], "relaxed_in": "r²SCAN+rVV10", "starting_structure": "a measured one from the Crystallography Open Database"}, "values": {"band_gap_by_HISS_in_eV": 2.66, "excess_of_the_least_direct_gap_over_the_band_gap_by_HISS_in_eV": 0.59}, "notes_on_the_results": {"notes": ["Band gap (HISS): 2.66 eV, indirect, from M to Γ. The least direct gap is 3.26 eV, at M. r²SCAN+rVV10's own gap is 1.75 eV, and its least direct gap is 2.08 eV."]}, "run_times": {"this_calculation": ["HISS single point with band energies (18 atoms, 18 k-points, bands at 4 k-points): 3.0 min on 16 vCPUs (Intel Xeon)."]}}